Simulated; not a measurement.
{"molecule": "Mg(NH2)(NEtMe)", "what": "The cross section and rate for the ionisation of amido(ethylmethylamido)magnesium by electrons, with its polarisability, in the gas", "formula": "C3H10MgN2", "ligands": {"NH2": "amido", "NEtMe": "ethylmethylamido"}, "about": "Each species is calculated as one molecule in vacuum, in its lowest form found. Molecules are chosen to fill series, and some have never been made.", "series": ["The ions of M(NH2)(NEtMe), in the gas", "The ions of Mg(NEtMe)X, in the gas", "The ions of Mg(NH2)X, in the gas", "The ions of Mg(NH2)₂₋ₙ(NEtMe)ₙ, in the gas"], "method": {"structure": "The lowest form found of the neutral, a singlet, from starts that the learned potential OrbMol-v2 proposed. It was relaxed in ωB97X-D3(BJ), in PySCF.", "cross_section": "The binary-encounter-Bethe (BEB) model of Kim and Rudd (Phys. Rev. A 50, 3954), a formula with no fitted constant, on the binding and kinetic energies of Hartree–Fock orbitals from PySCF 2.15.1. Those are in def2-TZVP. The level with the largest share (100%) of the orbital that ωB97X-D3(BJ)'s ion lacks is moved to ωB97M-V's vertical ionisation energy, as is any that lies above that, and the others keep Hartree–Fock's energies, which are often too deep. The rates depend strongly on those levels, so they're rougher than the peak. It's the total over all the ions that a collision gives, but leaves out excitation followed by autoionisation. Orbitals of like energies are listed together. Atoms beyond Ne have that basis uncontracted, and SBKJC core potentials, after Huo and Kim (Chem. Phys. Lett. 319, 576). Ionisation from those cores is left out.", "on_G₀W₀'s_levels": "The same sum, on ωB97X-D3(BJ)'s orbitals in that basis, with their binding energies from PySCF's G₀W₀ (density-fitted, by analytic continuation), and with no level moved. Each estimates a band of the photoelectron spectrum, without spin–orbit coupling, though beyond about 20 eV a real band often breaks up into satellites. Levels that DFT puts deeper than 40 eV only keep DFT's energies, and are marked so. A level's make-up is Löwdin's, in the free atoms' orbitals.", "dipole_and_polarisability": "ωB97M-V without its VV10 term, in PySCF, with all electrons in x2c-TZVPPall and diffuse functions. The polarisability is the electronic part alone, from the dipole in small static fields."}, "checks_against_measurements": ["On 13 measured peak cross sections of main-group molecules (etchants, CO2 and halides of Si, Ga, Ge and Sn), BEB on Hartree–Fock's levels is off by a mean of 1.54 Å² (20.6%), and it misses the limits that were set beforehand (20% in values, 50% in their differences, and 85% of those with the right sign). Its mean signed error is -9.8%, and its largest is 3.71 Å². Its differences between related molecules are 38% off, and 10 of the 11 that are clearly not zero have the right sign. On those 13, BEB on G₀W₀'s levels is off by 22.7%, and misses the limits too. On 7 more (alcohols, oxides of nitrogen and C2H2), which are too few to judge, the two are off by 12.5% and 20.6%, or 16.1% and 19.5% with a rough value for SiMe4.", "The rates, and the cross sections away from the peak, aren't checked.", "On 240 measured photoelectron bands up to 20 eV, of 50 small closed-shell molecules with no metal (matched in order), G₀W₀ is off by a mean of 0.24 eV (1.6%) and at most 1.0 eV, which passes the limit of 3% that was set beforehand. On 58 measured first bands of closed shells, many with heavy atoms, G₀W₀ is off by a mean of 0.15 eV (1.3%) and at most 0.5 eV, which passes the limit of 3% that was set beforehand. Radicals' aren't checked.", "On 16 measured polarisabilities (of hydrides, halides, three metallocenes and OsO4), ωB97M-V is off by a mean of 0.31 Å³ (3.6%), which passes the limit of 6% that was set beforehand, as do its trends. It had no case like this one, so this counts as unchecked."], "vertical_ionisation_energy_eV": {"ωB97M-V": 7.39, "PBE0-D3(BJ)": 7.25, "r²SCAN-D4": 7.05, "B2GP-PLYP-D3(BJ)": 7.39, "CCSD(T)": 7.49}, "Hartree–Fock_orbitals_[binding_eV,kinetic_eV,electrons]": [[8.4, 38.4, 2, "moved to the ionisation energy"], [9.5, 36.8, 2], [11.5, 38.9, 2], [13.0, 38.2, 2], [13.3, 28.4, 2], [13.3, 36.0, 2], [14.2, 30.8, 2], [15.1, 26.4, 2], [15.9, 29.0, 2], [15.9, 34.2, 2], [16.6, 30.1, 2], [17.0, 24.1, 2], [21.3, 36.2, 2], [23.7, 37.5, 2], [27.3, 36.9, 2], [28.6, 48.6, 2], [31.4, 44.8, 2], [305.6, 436.0, 6], [421.4, 601.9, 4]], "BEB_cross_section_Å²": {"8 eV": 0.144, "10 eV": 0.707, "12 eV": 1.46, "15 eV": 3.0, "20 eV": 6.45, "30 eV": 11.4, "50 eV": 15.4, "70 eV": 16.1, "100 eV": 15.6, "200 eV": 12.2, "500 eV": 7.12, "1000 eV": 4.29}, "its_peak": {"eV": 72, "Å²": 16.1}, "BEB_rate_coefficient_for_Maxwellian_electrons_m³_per_s": {"kT = 2 eV": {"value": 8.6e-16, "with_the_methods'_highest_and_lowest_ionisation_energies": [8.2e-16, 1e-15]}, "kT = 3 eV": {"value": 4.9e-15, "with_the_methods'_highest_and_lowest_ionisation_energies": [4.8e-15, 5.5e-15]}, "kT = 5 eV": {"value": 2.6e-14, "with_the_methods'_highest_and_lowest_ionisation_energies": [2.5e-14, 2.7e-14]}, "kT = 10 eV": {"value": 1.2e-13, "with_the_methods'_highest_and_lowest_ionisation_energies": [1.2e-13, 1.2e-13]}}, "on_G₀W₀'s_levels": {"G₀W₀_levels_[binding_eV,kinetic_eV,electrons,make-up]": [[7.6, 39.0, 2, "76% N 2p"], [8.8, 37.5, 2, "98% N 2p"], [10.7, 40.5, 2, "57% N 2p"], [12.3, 37.6, 4, "44% N 2p, 32% C 2p"], [12.6, 29.1, 2, "53% C 2p, 45% H 1s"], [13.5, 31.6, 2, "53% C 2p, 35% H 1s"], [14.2, 26.8, 2, "55% C 2p, 33% H 1s"], [14.8, 29.5, 2, "56% C 2p, 20% H 1s"], [15.1, 35.0, 2, "64% N 2p, 34% H 1s"], [15.5, 30.8, 2, "57% C 2p, 21% H 1s"], [15.8, 24.4, 2, "61% C 2p, 27% H 1s"], [19.1, 37.1, 2, "31% C 2p, 28% H 1s"], [21.2, 38.6, 2, "40% C 2s, 33% H 1s"], [24.0, 37.9, 2, "50% C 2s, 27% H 1s"], [24.9, 49.4, 2, "63% N 2s, 32% H 1s"], [26.7, 45.2, 2, "38% N 2s, 33% C 2s"], [279.7, 435.5, 6, "99% C 1s", "DFT's"], [390.3, 601.4, 4, "100% N 1s", "DFT's"]], "BEB_cross_section_Å²": {"8 eV": 0.0778, "10 eV": 0.735, "12 eV": 1.61, "15 eV": 3.55, "20 eV": 7.51, "30 eV": 12.9, "50 eV": 17.1, "70 eV": 17.8, "100 eV": 17.1, "200 eV": 13.3, "500 eV": 7.69, "1000 eV": 4.63}, "its_peak": {"eV": 70, "Å²": 17.8}, "BEB_rate_coefficient_for_Maxwellian_electrons_m³_per_s": {"kT = 2 eV": 9.1e-16, "kT = 3 eV": 5.5e-15, "kT = 5 eV": 3e-14, "kT = 10 eV": 1.4e-13}, "agreement": "Its first level, at 7.63 eV, is 3% above ωB97M-V's vertical ionisation energy. Its peak is 10% above that on Hartree–Fock's levels, and its rate at kT = 3 eV is 12% above theirs."}, "in_ωB97M-V": {"dipole_moment_D": 0.64, "mean_polarisability_Å³": 12.3}, "atoms_in_ωB97X-D3(BJ)_Å": "Mg 0.000 0.000 0.000; N 1.320 1.082 -0.816; H 1.186 2.007 -1.199; H 2.288 0.838 -0.968; C -0.590 0.001 2.753; C -1.550 -1.024 2.155; N -1.349 -1.127 0.726; C -2.235 -2.089 0.115; H 0.464 -0.290 2.579; H -0.709 0.111 3.841; H -0.756 1.005 2.315; H -1.391 -2.001 2.662; H -2.592 -0.725 2.400; H -3.306 -1.833 0.259; H -2.062 -2.150 -0.973; H -2.098 -3.114 0.523", "run_times": ["ωB97X-D3(BJ) relaxations of a neutral species, with its vibrations, and its single points in four functionals and with spin–orbit coupling, and its ions at that structure, its Hartree–Fock orbitals and its dipole in small fields, in PySCF (16 atoms): 497 s on 8 vCPUs (AMD EPYC).", "ωB97X-D3(BJ) single points of a neutral and its cation, with the neutral's Hartree–Fock orbitals and G0W0 levels, in PySCF (16 atoms): 64 s on 4 vCPUs (AMD EPYC)."]}